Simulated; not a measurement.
{"formula": "PdCu8", "space_group": "I4/mmm", "property": "optical response and colour of a metal", "method": {"name": "r²SCAN", "program": "dft", "known_error": "In our tests on 21 metals, its reflectance near 633 nm missed the measured one by 4 percentage points in the median, but by 19 to 28 in copper, TiN and AuAl₂, and in an earlier test by 38 in VN."}, "notes": ["The spectrum is that of independent particles, without local fields or spin–orbit coupling. The free electrons' damping isn't calculated, but taken as 0.1 eV. The transitions between bands are smeared by 0.1 eV, and their lifetimes, which would smooth peaks and dips, are left out.", "A reflectance is a flat surface's at normal incidence, and the colour is that of its mirror reflection in daylight. They and ε are means over polarisations. The film is free-standing and has that mean ε, and the sunlight is AM1.5G. The sphere is far smaller than the wavelength, and a value for a range is a mean over photon energy.", "r²SCAN puts the filled d bands of Cu too high, so any transitions from them begin too low, in a true metal by some tenths of an eV.", "The lowest plasmon is taken as the first energy at which ε₁ rises through zero with an ε₂ under 2, or under 5 if that zero is sharp."], "structure": {"cell": {"a": 7.673, "c": 3.625}, "sites": [["Pd", "2a", 0, 0, 0], ["Cu", "8h", 0.3292, 0.3292, 0], ["Cu", "8i", 0.3371, 0, 0]], "relaxed_in": "r²SCAN", "starting_structure": "a calculated one from the Alexandria database"}, "values": {"unscreened_plasma_energy_of_free_electrons_eV": 7.01, "least_unscreened_plasma_energy_over_polarisations_eV": 6.56, "polarisation_of_plasmon_and_onset": "none, as they are those of the mean ε", "lowest_plasmon_eV": null, "interband_onset_eV": null, "reflectance_percent": {"450 nm": 57, "550 nm": 64, "633 nm": 71, "650 nm": 72}, "permittivity_at_633_nm": {"ε1": -12, "ε2": 12}, "interband_ε2": {"0.5 eV": 133, "0.75 eV": 39, "1 eV": 15, "1.25 eV": 8.6, "1.5 eV": 11, "2 eV": 11, "3 eV": 8.0, "5 eV": 5.8}, "plasmonic_quality_−ε1/ε2_at_633_nm": 1.0, "colour_CIELAB": {"L*": 84, "a*": 2, "b*": 7, "C*": 7}, "sunlight_absorbed_by_an_opaque_piece_percent": 24, "daylight_through_a_10_nm_film_percent": 34, "width_of_hyperbolic_range_eV": 0.0, "absorption_of_a_small_sphere_in_water_um2_per_um3": {"400 to 700 nm": 24, "700 to 1350 nm": 3.2}, "mean_interband_ε2_from_800_to_2500_nm": 31}, "ground_state": {"method": "r²SCAN", "program": "dft", "energy_above_hull_meV_per_atom": 0, "magnetic_order": "none"}, "notes_on_the_results": {"notes": ["The free electrons' plasma energy is 7.01 eV (7.2 across c and 6.6 along c). The mean ε₁ first rises through zero at 4.71 eV, but with an ε₂ of 4.7 that is too damped to count as a plasmon. With such a loss a zero counts only if its width is under a fifth of its energy, and this one's width is 2.04 eV. The mean ε has no plasmon up to 24 eV.", "Up to 8 eV, the mean ε₂ of the transitions between bands has local peaks of 12 at 1.7 eV and 7.3 at 5.3 eV. It is already over 1 at 0.3 eV, the lowest energy that is looked at, so no onset is given.", "At 633 nm, depending on the polarisation, it reflects 70% across c and 72% along c, a contrast of 2 points.", "Between 0.5 and 5 eV, a small sphere of it in water absorbs with its most prominent peak at 4.28 eV, where its cross-section for each volume is 82 μm² per μm³ and ε is −1.8 + 4.9i. The sphere's plasmon needs ε₁ near −3.5 and a small ε₂."]}, "run_times": {"this_property": ["r²SCAN single point with independent-particle optics (9 atoms, 648 k-points, 126 bands, k·p interpolation between the k-points): 1.7 min on 4 vCPUs (AMD EPYC)."]}}